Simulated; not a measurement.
{"material": "AlN with Mg on 8.33% of the cation sites and Ti on 8.33% of the cation sites, as a (0001) film at -1% biaxial strain", "series": ["AlN with 4 Mg on cation sites and 4 Ti on cation sites, in a cell of 48 formula units, as a film: the strain changes", "AlN with 4 X on cation sites and 4 Ti on cation sites, in a cell of 48 formula units, as a film at -1% strain: the element X changes", "AlN with 4 Mg on cation sites and 4 X on cation sites, in a cell of 48 formula units, as a film at -1% strain: the element X changes", "AlN with n Mg on cation sites and n Ti on cation sites, in a cell of 48 formula units, as a film at -1% strain: the number n changes"], "method": "Plane-wave PAW DFT in our DFT code, with static nuclei, in a neutral periodic cell of 48 formula units, Al40Mg4Ti4N48. Structures were searched with the learned potential PET-MAD, which also proposed the steps, and relaxed on r²SCAN+rVV10's forces at the k-point (¼, ¼, ¼). Values in r²SCAN, PBEsol and LDA are each relaxed again in that functional, on its own lattice, and HSE06's are single points on the r²SCAN+rVV10 structures. Energies, gaps and charges are taken on four k-points that include Γ, after a search for lower electronic states, which also tries spin in the main method, and in the others if the gap is narrow. A gap is between the last filled and the first empty level there, a defect's included. The smooth cutoff is centred at 570 eV, or 510 eV in HSE06. The film is a bulk cell with no surfaces, whose plane is held at this strain from the same composition's stress-free wurtzite phase (positive is tensile). Its height is free. The cations are in one fixed quasi-random arrangement. Coordinations are Hoppe's effective ones, with their weighted bond lengths. The layered structure is the wurtzite's own cell, relaxed with each column's mean buckling held at zero, so it needn't be a minimum. Two cells' levels are lined up by the mean electrostatic potential at their N atoms. There is no vibrational, surface or interface energy.", "known_errors": ["The checks against measurements give mean differences, for r²SCAN+rVV10 unless another method is named. Our marks were set beforehand. A value's is in brackets, and changes between compositions or stresses have to be within 50% of their size, with 80% going the right way.", "The lattice constant a, against AlScN and GaScN films: 0.8% off on 13 values (mark 1%); the changes are 31% off; 9 of 9 go the right way. This met our marks.", "The ratio c/a, against AlScN, AlBN, GaScN and ZnMgO films: 0.9% off on 20 values (mark 1.5%); the changes are 33% off; 12 of 12 go the right way. This met our marks.", "The HSE06 gap, against AlScN, AlBN, AlYN and ZnMgO films: 12% off on 13 values (mark 10%); the changes are 39% off; 7 of 8 go the right way. This missed our marks.", "The dopant's share past which rock salt is lower than wurtzite, against where it first appears in films: 33% off on 4 values (mark 25%). This missed our marks. It's 49% against 35 to 40% in AlScN, 37% against 58% in ZnMgO, and 19% against 30% in AlCrN.", "Other dopants weren't checked, nor the effects of vacancies or strain.", "VASP's r²SCAN+rVV10 differs by 1% on 7 energies (of 339 meV per formula unit on average).", "In undoped crystals, on 33 energies (of 350 meV per formula unit on average), the differences from the RPA are 3% for r²SCAN+rVV10, 5% for r²SCAN, 9% for PBEsol, 6% for LDA and 4% for HSE06.", "A doped cell's stress-free phases are searched twice, the second time harder. So a lower form may remain.", "Another quasi-random arrangement of the dopants changed 36 energies between phases by 5% on average, and 27 meV per formula unit at most."], "energy_over_the_wurtzite_phase_meV_per_formula_unit": {"layered hexagonal (held flat)": {"r²SCAN+rVV10": 395.0, "r²SCAN": 400.4, "PBEsol": 357.1, "LDA": 361.4, "HSE06": 391.1, "methods_agree_on_the_sign": "yes"}}, "lowest_of_these": {"r²SCAN+rVV10": "wurtzite", "r²SCAN": "wurtzite", "PBEsol": "wurtzite", "LDA": "wurtzite", "HSE06": "wurtzite"}, "changes": {"from": "AlN with Mg on 8.33% of the cation sites and Ti on 8.33% of the cation sites, as a (0001) film at 0% biaxial strain", "the layered hexagonal (held flat) phase's energy over the wurtzite phase's, in meV per formula unit": {"r²SCAN+rVV10": 76.3, "r²SCAN": 74.9, "PBEsol": 74.1, "LDA": 77.5, "HSE06": 75.0, "methods_agree_on_the_sign": "yes"}, "the wurtzite phase's gap, in eV": {"r²SCAN+rVV10": 0.05, "r²SCAN": 0.05, "PBEsol": 0.05, "LDA": 0.05, "HSE06": 0.04, "methods_agree_on_the_sign": "yes"}, "the wurtzite phase's last filled and first empty levels, in eV": {"HSE06": [-0.08, -0.04]}}, "phases": {"wurtzite": {"search": "PET-MAD relaxed 17 starts, of which 17 kept this phase, and r²SCAN+rVV10 refined 1.", "r²SCAN+rVV10": {"a_A": 3.116, "c_A": 5.015, "c_over_a": 1.61, "mean_u": 0.3816, "least_and_most_buckling_of_a_column_A": [0.47, 0.65], "volume_per_cation_site_A3": 21.08, "by_element": {"Al": {"coordination": 4.0, "bond_A": 1.882, "bader_charge_e": 2.5}, "Mg": {"coordination": 4.0, "bond_A": 2.03, "bader_charge_e": 1.69}, "Ti": {"coordination": 3.9, "bond_A": 1.915, "bader_charge_e": 2.04}, "N": {"coordination": 3.9, "bond_A": 1.893, "bader_charge_e": -2.39}}, "mean_stress_in_the_plane_GPa": -4.4}, "r²SCAN": {"a_A": 3.119, "c_A": 5.022}, "PBEsol": {"a_A": 3.124, "c_A": 5.022}, "LDA": {"a_A": 3.1, "c_A": 4.98}, "gap_eV": {"r²SCAN+rVV10": 2.33, "r²SCAN": 2.33, "PBEsol": 2.03, "LDA": 2.02, "HSE06": 3.25}}, "layered hexagonal (held flat)": {"r²SCAN+rVV10": {"a_A": 3.116, "c_A": 4.456, "c_over_a": 1.43, "mean_u": 0.5, "least_and_most_buckling_of_a_column_A": [0.0, 0.0], "volume_per_cation_site_A3": 18.73, "by_element": {"Al": {"coordination": 3.4, "bond_A": 1.811, "bader_charge_e": 2.52}, "Mg": {"coordination": 3.8, "bond_A": 1.94, "bader_charge_e": 1.69}, "Ti": {"coordination": 3.9, "bond_A": 1.879, "bader_charge_e": 2.04}, "N": {"coordination": 3.5, "bond_A": 1.824, "bader_charge_e": -2.42}}, "mean_stress_in_the_plane_GPa": -38.6}, "r²SCAN": {"a_A": 3.119, "c_A": 4.474}, "PBEsol": {"a_A": 3.124, "c_A": 4.451}, "LDA": {"a_A": 3.1, "c_A": 4.4}, "gap_eV": {"r²SCAN+rVV10": 1.35, "r²SCAN": 1.36, "PBEsol": 1.05, "LDA": 1.02, "HSE06": 2.24}, "last_filled_and_first_empty_levels'_shifts_from_the_wurtzite_phase_eV": {"HSE06": [1.26, 0.24]}}}, "r²SCAN+rVV10_structure_of_the_wurtzite_phase": {"cell_A": [[9.347, 0.0, 0.0], [0.0, 10.793, 0.0], [0.0, 0.0, 10.03]], "fractional_positions": {"Al": "0.9993 0.9993 0.9987; 0.1668 0.2478 0.9981; 0.0025 0.1637 0.2510; 0.1640 0.4102 0.2510; 0.0001 0.9991 0.5018; 0.1665 0.2463 0.5025; 0.9993 0.1660 0.7503; 0.1644 0.4130 0.7494; 0.0025 0.5004 0.9952; 0.1642 0.7523 0.9970; 0.0002 0.6680 0.2545; 0.1647 0.9217 0.2517; 0.9985 0.5011 0.5058; 0.1605 0.7557 0.5038; 0.0000 0.6681 0.7498; 0.1652 0.9183 0.7517; 0.3336 0.9988 0.9969; 0.5010 0.2503 0.9993; 0.3328 0.1669 0.2497; 0.4994 0.4089 0.2498; 0.4996 0.2451 0.5026; 0.3346 0.1628 0.7512; 0.3322 0.4970 0.0020; 0.4995 0.7517 0.9935; 0.5022 0.9255 0.2540; 0.5034 0.7561 0.5038; 0.4993 0.9175 0.7509; 0.8324 0.2493 0.9944; 0.6649 0.1629 0.2527; 0.6677 0.9990 0.5022; 0.8335 0.2458 0.5031; 0.6653 0.1663 0.7499; 0.8339 0.4169 0.7513; 0.6647 0.4996 0.9931; 0.8364 0.7517 0.9946; 0.8338 0.9221 0.2536; 0.6694 0.4996 0.5057; 0.8365 0.7529 0.5041; 0.6696 0.6688 0.7491; 0.8355 0.9173 0.7507", "Mg": "0.3323 0.0014 0.5008; 0.5010 0.4131 0.7497; 0.3325 0.6696 0.7531; 0.6674 0.0007 0.9964", "Ti": "0.3306 0.6689 0.2387; 0.3314 0.4980 0.4954; 0.8355 0.4142 0.2471; 0.6692 0.6699 0.2481", "N": "0.9989 0.0013 0.1890; 0.1644 0.2490 0.1880; 0.9993 0.1663 0.4397; 0.1577 0.4145 0.4387; 0.9994 0.0027 0.6900; 0.1655 0.2481 0.6915; 0.9995 0.1670 0.9404; 0.1671 0.4155 0.9406; 0.0036 0.5019 0.1891; 0.1603 0.7528 0.1904; 0.9983 0.6638 0.4410; 0.1546 0.9127 0.4347; 0.0000 0.4994 0.6930; 0.1552 0.7560 0.6884; 0.0010 0.6647 0.9411; 0.1650 0.9170 0.9434; 0.3327 0.0002 0.1907; 0.5017 0.2471 0.1907; 0.3319 0.1802 0.4338; 0.5077 0.4157 0.4395; 0.3310 0.9982 0.7028; 0.4990 0.2376 0.6860; 0.3334 0.1677 0.9430; 0.4976 0.4185 0.9549; 0.3310 0.4942 0.1989; 0.5026 0.7556 0.1894; 0.3327 0.6728 0.4347; 0.5107 0.9130 0.4374; 0.3209 0.4948 0.6759; 0.5115 0.7534 0.6872; 0.3313 0.6640 0.9643; 0.4904 0.9107 0.9378; 0.6692 0.0006 0.2001; 0.8342 0.2478 0.1896; 0.6687 0.1671 0.4411; 0.8346 0.4153 0.4386; 0.6695 0.9999 0.6923; 0.8344 0.2517 0.6905; 0.6667 0.1792 0.9358; 0.8351 0.4185 0.9441; 0.6641 0.4990 0.1897; 0.8376 0.7521 0.1901; 0.6695 0.6653 0.4380; 0.8347 0.9160 0.4424; 0.6786 0.5057 0.6889; 0.8350 0.7504 0.6908; 0.6680 0.6667 0.9435; 0.8451 0.9110 0.9362"}}, "run_times": ["one phase's search with PET-MAD, and its r²SCAN+rVV10 relaxations in our DFT code, 2 runs (96 atoms): 142 to 218 s each on 4 vCPUs (AMD EPYC).", "one phase's r²SCAN+rVV10 relaxations in our DFT code as a clamped film, with starts and steps from PET-MAD (96 atoms): 195 s on 8 vCPUs (Intel Xeon).", "one route's r²SCAN+rVV10 relaxations and elastic bands in our DFT code, with starts and steps from PET-MAD (96 atoms): 561 s on 8 vCPUs (AMD EPYC 9755).", "r²SCAN+rVV10 single points in our DFT code, with a search for lower electronic states and Bader charges (96 atoms): 389 s on 8 vCPUs (AMD EPYC 9755).", "the phases, bands and saddle relaxed again in r²SCAN, in our DFT code, with steps from PET-MAD (96 atoms): 354 s on 8 vCPUs (AMD EPYC 9755).", "r²SCAN single points in our DFT code, with a search for lower electronic states (96 atoms): 190 s on 8 vCPUs (AMD EPYC 9755).", "the phases, bands and saddle relaxed again in PBEsol, in our DFT code, with steps from PET-MAD (96 atoms): 292 s on 8 vCPUs (AMD EPYC 9755).", "PBEsol single points in our DFT code, with a search for lower electronic states (96 atoms): 45 s on 8 vCPUs (AMD EPYC 9755).", "the phases, bands and saddle relaxed again in LDA, in our DFT code, with steps from PET-MAD (96 atoms): 375 s on 8 vCPUs (AMD EPYC 9755).", "LDA single points in our DFT code, with a search for lower electronic states (96 atoms): 46 s on 8 vCPUs (AMD EPYC 9755).", "HSE06 single points in our DFT code, with a search for lower electronic states (96 atoms): 26 s on one H100."]}